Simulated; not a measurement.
{"formula": "W3Cr2", "space_group": "P4/mmm", "property": "orbital make-up of the electronic states", "method": {"name": "r²SCAN, with Löwdin's projections of the states", "program": "our DFT code", "known_error": "In our tests on 61 crystals, our DFT code and VASP agreed within 0.05 eV on a centre and 1 point on a share nine times in ten, but another choice of orbitals often changes a share by 10 to 60% of itself, and typically moves a centre by 0.1 eV, or by 0.3 for an early metal's d and 0.7 for a metal's p."}, "notes": ["Our DFT code projects the states on free atoms' orbitals, made orthogonal by Löwdin's method, and our own script averages over energy, so counts and shares are approximate.", "A shell's centre is the mean energy of the middle 80% of its filled states, over all its element's atoms, and its marks are the means around their 10% and 90% points. Its count includes its share of the bonds, so a formally empty shell has one too.", "Energies are from the Fermi level, and states are counted down to −17 eV. A shell may have gaps between its marks, so its centre is a mean and needn't be a level. Weight in a distant band can pull a mark far out, and the centre too.", "Densities of states are of both spins, and are converged to about 5%, except beside narrow peaks and in dips. Those at the Fermi level are averaged over about 0.1 eV, so beside a steep edge they take in its tail.", "The rest of the states lies in shells that aren't named, such as most elements' outer s, or in no orbital, as between the atoms. Most metals' empty p shells aren't projected on, so their neighbours' counts and shares take in part of that weight.", "These states are calculated without spin–orbit coupling, which would split W 5d.", "The remaining notes are on the crystal's structure and ground state.", "r²SCAN puts the magnetic metals Cr, Fe and Co too low in energy beside many of their compounds, so one that has been made can seem unstable, most of all where that element is among its competing phases."], "caution": "The crystal's structure or ground state is in some doubt; see the notes after the results.", "structure": {"cell": {"a": 3.047, "c": 15.237}, "sites": [["W", "1a", 0, 0, 0], ["W", "1d", 0.5, 0.5, 0.5], ["W", "2g", 0, 0, 0.1961], ["W", "2g", 0, 0, 0.3927], ["Cr", "2h", 0.5, 0.5, 0.0982], ["Cr", "2h", 0.5, 0.5, 0.2947]], "relaxed_in": "r²SCAN", "starting_structure": "a calculated one from the Alexandria database"}, "values": {"filled_shells": {"W 5d": {"electrons_per_atom": 4.9, "centre_eV": -3.11, "lower_mark_eV": -5.2, "upper_mark_eV": -1.3}, "Cr 3d": {"electrons_per_atom": 5.2, "centre_eV": -2.3, "lower_mark_eV": -4.5, "upper_mark_eV": -0.8}}, "states_at_the_fermi_level_per_eV_per_atom": 0.45, "mean_states_per_eV_per_atom_in_ranges_from_the_fermi_level": {"−1.5 to 0 eV": 0.74, "−0.3 to 0 eV": 0.49, "0 to 0.3 eV": 0.4, "0 to 1.5 eV": 0.96}, "shares_at_the_fermi_level_percent": {"Cr 3d": 53, "W 5d": 34, "the rest": 13}, "states_at_the_fermi_level_per_eV_per_atom_of_its_element": {"W 5d": 0.26, "Cr 3d": 0.6}}, "ground_state": {"method": "r²SCAN", "program": "our DFT code", "energy_above_hull_meV_per_atom": 143, "magnetic_order": "ferromagnetic", "kind_of_order_is_decided_in_this_method": false}, "notes_on_the_results": {"notes": ["Within 1.5 eV of the Fermi level the density of states, per eV and atom and averaged over about 0.1 eV, is highest (2.08) at the upper end of that range. Within 1.5 eV of the Fermi level it is lowest (0.37) at +0.20 eV.", "The remaining notes are on the crystal's structure and ground state.", "The magnetic order is undecided, since the lowest states are too close to rank with confidence. DFT often gives a metal weak moments that the real one lacks, so this one's may not be real."]}, "run_times": {"this_property": ["Our DFT code, r²SCAN single point with density of states (10 atoms, 432 k-points, 2,420-point k-mesh for the density of states, spin-polarised): 49 s on 16 vCPUs (AMD EPYC)."]}}